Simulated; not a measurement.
{"formula": "CsZnPuCl6", "space_group": "P312", "property": "band gap", "method": {"name": "HSE06, without phonons or spin–orbit coupling", "program": "dft", "known_error": "We have no test on such magnets, and in our tests on four magnetic dioxides of actinides HSE06 missed the measured gap by 0.3 eV on average."}, "notes": ["The least direct gap is taken within one spin.", "Spin–orbit coupling, which is left out, splits a partly filled f shell, and may change this gap markedly.", "The remaining notes are on the crystal's structure and ground state.", "A partly filled 5f shell has several states in r²SCAN, and a calculation can end in one that is up to 0.1 eV per atom above the lowest, with another gap and another ranking of the magnetic orders.", "r²SCAN puts the filled 5f levels of plutonium too high and the empty ones too low, so the real gap may be much wider than r²SCAN's, as it was by 1.5 to 2 eV in our tests of three dioxides.", "r²SCAN+rVV10 can choose the wrong magnetic order, or give one to a crystal that really has none."], "caution": "The crystal's structure or ground state is in some doubt; see the notes after the results.", "structure": {"cell": {"a": 6.759, "c": 7.622}, "sites": [["Cs", "1a", 0, 0, 0], ["Zn", "1d", "1/3", "2/3", 0.5], ["Pu", "1f", "2/3", "1/3", 0.5], ["Cl", "6l", 0.0285, 0.3819, 0.3088]], "relaxed_in": "r²SCAN+rVV10", "starting_structure": "a calculated one from the Alexandria database"}, "values": {"band_gap_eV": 3.61, "gap_type": "indirect", "valence_top_at": "Γ", "conduction_bottom_at": "M", "least_direct_gap_eV": 3.67, "least_direct_gap_at": "M", "band_gap_with_spin_orbit_eV": null}, "ground_state": {"method": "r²SCAN+rVV10", "program": "dft", "energy_above_hull_meV_per_atom": 86, "band_gap_eV": 1.09, "band_gap_with_spin_orbit_eV": 0.95, "magnetic_order": "ferromagnetic", "kind_of_order_is_decided_in_this_method": false}, "notes_on_the_results": {"notes": ["Both edges belong to the majority spin.", "HSE06 with spin–orbit coupling isn't set up here for magnets. The change that the coupling makes in r²SCAN+rVV10 would leave a gap of 3.47 eV, but what it does to this partly filled shell there needn't hold in HSE06.", "The remaining notes are on the crystal's structure and ground state.", "The ground state's moments on plutonium are the spins alone, without the orbital moments that spin–orbit coupling brings. The real moments on plutonium, and their order, may be quite different, or they may vanish.", "A distortion to a lower symmetry strains the crystal by up to 0.3% and shifts atoms by up to 0.03 Å, which is averaged out in the structure that is given."]}, "run_times": {"this_property": ["HSE06 single point with band energies, 2 runs (9 atoms, 3×3×3 k-mesh, bands at 5 k-points, spin-polarised): 4.9 to 49 min each on 16 vCPUs (Intel Xeon).", "PBEsol+U single point, 2 runs (9 atoms, 12 k-points, spin-polarised): 25 to 34 s each on 4 vCPUs (Intel Xeon).", "PBEsol+U search for the lowest filling of the orbitals (9 atoms, 12 k-points, spin-polarised, light settings): 2.1 min on 4 vCPUs (Intel Xeon).", "Together these used 14 vCPU-hours."]}}